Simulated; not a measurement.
{"formula": "ZrTi2NiPd3As4", "space_group": "Pm", "property": "relaxed structure and formation energy", "method": {"name": "r²SCAN", "program": "dft", "known_error": "On compounds other than oxides and halides in our tests, it missed measured formation enthalpies by 0.06 eV per atom and volumes by 1.6% on average. Its competing phases and elements may have used any of our builds. Put on one zero, their energies agreed within 0.13 meV per atom in nine of ten, but about one magnetic run in fifty ended in another state."}, "notes": ["A learned potential took the relaxation's first steps, and DFT finished it. No distortion of lower symmetry was looked for, except any that an order of spins or orbitals brings, so the crystal may be unstable against one.", "The hull is built from a list of measured and predicted phases of these elements, in the same method. Most of those were relaxed by a learned potential and then loosely by DFT, which in a few left the potential's cell as it was.", "In our tests the cohesive energies of 22 transition metals missed by 0.4 eV per atom on average, and a compound carries its elements' errors in proportion.", "A label such as Ti1 counts that element's sites, in the structure's order.", "The formation energy is relative to ω-Zr (lower in r²SCAN than its usual form), ω-Ti (lower in r²SCAN than its usual form), ferromagnetic fcc Ni, fcc Pd (ferromagnetic in r²SCAN, unlike the real metal; the moments lower that metal by about 10 meV per Pd atom) and black As (not its usual form).", "Our list of phases has no other structure of this formula, so none was compared."], "caution": "Some of these results are doubtful; see the notes after them.", "structure": {"cell": {"a": 6.42, "b": 3.831, "c": 7.442, "beta": 90.19}, "sites": [["Zr", "1a", 0, 0, 0], ["Ti", "1b", 0.0774, 0.5, 0.6185], ["Ti", "1b", 0.5654, 0.5, 0.488], ["Ni", "1b", 0.168, 0.5, 0.2557], ["Pd", "1a", 0.3782, 0, 0.7374], ["Pd", "1a", 0.9122, 0, 0.3707], ["Pd", "1b", 0.6726, 0.5, 0.872], ["As", "1a", 0.3079, 0, 0.4018], ["As", "1a", 0.7896, 0, 0.6781], ["As", "1b", 0.2837, 0.5, 0.9441], ["As", "1b", 0.7594, 0.5, 0.1949]], "relaxed_in": "r²SCAN", "before_relaxation": {"source": "a calculated one from the Open Quantum Materials Database", "space_group": "Pm", "cell": {"a": 6.426, "b": 3.855, "c": 7.502, "beta": 90.17}, "sites": [["Zr", "1a", 0, 0, 0], ["Ti", "1b", 0.0772, 0.5, 0.6213], ["Ti", "1b", 0.565, 0.5, 0.4916], ["Ni", "1b", 0.1695, 0.5, 0.2568], ["Pd", "1a", 0.3788, 0, 0.7404], ["Pd", "1a", 0.9076, 0, 0.3695], ["Pd", "1b", 0.6754, 0.5, 0.8726], ["As", "1a", 0.3072, 0, 0.405], ["As", "1a", 0.79, 0, 0.6781], ["As", "1b", 0.2867, 0.5, 0.9468], ["As", "1b", 0.7526, 0.5, 0.1955]]}}, "values": {"formation_energy_eV_per_atom": -0.788, "energy_above_hull_meV_per_atom": 27, "cohesive_energy_eV_per_atom": 4.74, "band_gap_eV": 0.0, "states_at_fermi_level_per_eV_per_atom": 0.16, "unenhanced_sommerfeld_coefficient_mJ_per_K2_per_mol_of_atoms": 0.39, "density_g_per_cm3": 7.84, "volume_Å3_per_atom": 16.64, "magnetic_order": "none", "dimensions_of_bonding": 3, "is_polar": true, "nearest_neighbours_Å": {"Ni–As": 2.38, "Pd–As": 2.42, "Ti–As": 2.52, "Zr–As": 2.68}, "neighbours": {"Zr": "5 As (2 at 2.68, 1 at 2.75 and 2 at 2.86 Å), 4 Pd (1 at 2.82, 2 at 3.00 and 1 at 3.12 Å), 2 Ni at 2.90 Å and 2 Ti at 3.46 Å [1 more As at 3.58 Å]", "Ti1": "5 As (2 at 2.70, 1 at 2.76 and 2 at 2.91 Å), 1 Ni at 2.76 Å, 5 Pd (4 at 2.86 and 1 at 3.22 Å), 2 Ti at 3.28 and 3.42 Å and 2 Zr at 3.46 Å", "Ti2": "5 As (1 at 2.52, 2 at 2.61 and 2 at 2.78 Å), 5 Pd (2 at 2.93, 1 at 2.94 and 2 at 3.07 Å), 1 Ni at 3.08 Å and 2 Ti at 3.28 and 3.42 Å", "Ni": "4 As (2 at 2.38, 1 at 2.44 and 1 at 2.66 Å), 2 Pd at 2.67 Å, 2 Ti at 2.76 and 3.08 Å and 2 Zr at 2.90 Å [NiAs₄ tetrahedron, uneven bonds, angles 98 to 117°]", "Pd1": "4 As (2 at 2.53, 1 at 2.54 and 1 at 2.68 Å), 4 Ti (2 at 2.86 and 2 at 2.93 Å), 2 Pd at 2.87 Å and 1 Zr at 3.12 Å", "Pd2": "4 As (1 at 2.42, 2 at 2.52 and 1 at 2.55 Å), 2 Ni at 2.67 Å, 1 Zr at 2.82 Å and 4 Ti (2 at 2.86 and 2 at 3.07 Å) [PdAs₄ tetrahedron, angles 99 to 116°]", "Pd3": "4 As (1 at 2.46, 2 at 2.51 and 1 at 2.56 Å), 2 Pd at 2.87 Å, 2 Ti at 2.94 and 3.22 Å and 2 Zr at 3.00 Å [PdAs₄ tetrahedron, angles 91 to 120°]", "As1": "2 Ni at 2.38 Å, 2 Pd at 2.54 and 2.55 Å and 4 Ti (2 at 2.61 and 2 at 2.91 Å)", "As2": "4 Pd (1 at 2.42, 2 at 2.51 and 1 at 2.68 Å), 4 Ti (2 at 2.70 and 2 at 2.78 Å) and 1 Zr at 2.75 Å", "As3": "1 Ni at 2.44 Å, 3 Pd (2 at 2.53 and 1 at 2.56 Å), 2 Zr at 2.68 Å and 1 Ti at 2.76 Å", "As4": "3 Pd (1 at 2.46 and 2 at 2.52 Å), 1 Ti at 2.52 Å, 1 Ni at 2.66 Å and 2 Zr at 2.86 Å"}, "shortest_distances_of_other_pairs_Å": {"Zr–Zr": 3.83, "Ni–Ni": 3.83}, "lowest_mixture_of_other_formulas": [{"formula": "Ti3Ni2Pd2As4", "space_group": "Pm", "share_of_atoms": 0.5, "formation_energy_eV_per_atom": -0.757, "structure_is_from": "OQMD"}, {"formula": "Zr3Pd4As4", "space_group": "Pm", "share_of_atoms": 0.315, "formation_energy_eV_per_atom": -0.934, "structure_is_from": "OQMD"}, {"formula": "TiAs", "space_group": "P6_3/mmc", "share_of_atoms": 0.091, "formation_energy_eV_per_atom": -1.06, "structure_is_from": "the Materials Project"}, {"formula": "Pd5As2", "space_group": "P6_3", "share_of_atoms": 0.059, "formation_energy_eV_per_atom": -0.376, "structure_is_by_analogy": true}, {"formula": "ZrPd5As", "space_group": "P4/mmm", "share_of_atoms": 0.035, "formation_energy_eV_per_atom": -0.662, "structure_is_from": "Alexandria"}], "energy_above_that_mixture_meV_per_atom": 27}, "notes_on_the_results": {"notes": ["The states at the Fermi level are averaged over about 0.1 eV. Its bands overlap so little that this average may be what gives it most of them, so they and the Sommerfeld coefficient are only rough.", "Through its 5 As, Zr shares edges with 2 Zr, 2 Ti, 2 Ni and 4 Pd, and corners with 4 Ti and 8 Pd. Through its 5 As, Ti1 shares edges with 2 Zr, 4 Ti, 1 Ni and 5 Pd, and corners with 4 Ti (Ti–As–Ti 132 to 139°), 3 Ni and 5 Pd. Through its 5 As, Ti2 shares edges with 4 Ti, 1 Ni and 5 Pd, and corners with 4 Zr, 4 Ti (Ti–As–Ti 132 to 139°), 3 Ni and 5 Pd. Through its 4 As, Ni shares edges with 2 Zr, 2 Ti and 2 Pd, and corners with 6 Ti, 2 Ni (Ni–As–Ni 107°) and 6 Pd. Through its 4 As, Pd1 shares edges with 1 Zr, 4 Ti and 2 Pd, and corners with 3 Zr, 2 Ti, 4 Ni and 4 Pd (Pd–As–Pd 98 to 119°). Through its 4 As, Pd2 shares edges with 1 Zr, 4 Ti and 2 Ni, and corners with 3 Zr, 2 Ti and 8 Pd (Pd–As–Pd 99 to 130°). Through its 4 As, Pd3 shares edges with 2 Zr, 2 Ti and 2 Pd, and corners with 2 Zr, 6 Ti, 2 Ni and 6 Pd (Pd–As–Pd 99 to 130°).", "No lower state came from starting with parallel or opposed spins.", "It has no gap, as the valence and conduction bands overlap, by at least 0.17 eV.", "Its bands, in r²SCAN, touch or overlap only slightly, and that functional can close a real gap."]}, "run_times": {"relaxation_and_ground_state": ["The learned potential PET-OMat, first guess at the structure, which DFT may not use (11 atoms): 10 s on 4 vCPUs (AMD EPYC).", "r²SCAN single point, 4 runs (11 atoms): from 20 s (192 k-points, light settings) to 30 s (54 k-points, spin-polarised) on 4 vCPUs (AMD EPYC), summing to 1.7 min.", "r²SCAN single point, 9 runs: from 13 s (11 atoms, 192 k-points, spin-polarised, light settings) to 39 s (22 atoms, 96 k-points, spin-polarised, light settings) on 16 vCPUs (AMD EPYC), summing to 3.7 min.", "r²SCAN relaxation (11 atoms, 210 k-points, 6 steps): 24 s on 16 vCPUs (AMD EPYC).", "r²SCAN single point with band energies, 4 runs (11 atoms, 240 k-points): from 13 s (bands at 54 k-points) to 80 s (bands at 1,110 k-points) on 16 vCPUs (AMD EPYC), summing to 2.4 min.", "Together these used 1.8 vCPU-hours."]}}